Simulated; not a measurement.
{"formula": "Rb3YNb2O8", "space_group": "P-3m1", "property": "effective masses", "method": {"name": "r²SCAN without spin–orbit coupling or phonons, as the bare bands' conductivity masses, averaged over each edge's carriers at 300 K", "program": "The DFT code and BoltzTraP2 26.3.1", "known_error": "We have no test on bands as narrow as its holes', whose masses depend strongly on the functional, and whose real carriers often hop as small polarons, while in our tests the electrons' masses of 12 semiconductors were 8% off HSE06's."}, "notes": ["A carrier's mass is the harmonic mean over directions.", "The distance to the next band is the least at one k-point, among the states within 0.1 eV of the edge.", "The remaining notes are on the crystal's structure and ground state.", "In a wide-gap oxide of Ti, V, Nb, Ta, Mo or W, the gap in r²SCAN is typically 0 to 15% below the measured edge of absorption, by our tests."], "values": {"electron_mass_mₑ": 1.1, "electron_masses_by_direction_mₑ": {"in the ab plane": 0.9, "along c": 2.1}, "electron_density_of_states_mass_mₑ": 1.8, "effective_density_of_conduction_states_at_300_K_per_cm3": 6e+19, "conduction_bottom_at": "Γ", "distance_to_the_next_conduction_band_eV": 0.0, "hole_mass_mₑ": 4.1, "hole_masses_by_direction_mₑ": {"in the ab plane": 4.2, "along c": 3.9}, "hole_density_of_states_mass_mₑ": 9.0, "effective_density_of_valence_states_at_300_K_per_cm3": 6.8e+20, "valence_top_at": "M", "distance_to_the_next_valence_band_eV": 0.0}, "structure": {"cell": {"a": 6.19, "c": 7.898}, "sites": [["Rb", "1a", 0, 0, 0], ["Rb", "2d", "1/3", "2/3", 0.3184], ["Y", "1b", 0, 0, 0.5], ["Nb", "2d", "1/3", "2/3", 0.7557], ["O", "2d", "1/3", "2/3", 0.9822], ["O", "6i", 0.1701, 0.8299, 0.6709]], "relaxed_in": "r²SCAN", "starting_structure": "a calculated one from the Alexandria database"}, "ground_state": {"method": "r²SCAN", "program": "dft", "energy_above_hull_meV_per_atom": 0, "magnetic_order": "none"}, "notes_on_the_results": {"notes": ["Two bands meet at the conduction bottom, to within 5 meV."]}, "run_times": {"this_property": ["r²SCAN single point with band energies, 2 runs (14 atoms, 36 k-points): 6 s (bands at 1 k-point) and 22 s (bands at 38 k-points) on 4 vCPUs (Intel Xeon).", "r²SCAN single point with band energies, 4 runs (14 atoms, 36 k-points): from 13 s (bands at 233 k-points) to 40 s (bands at 320 k-points) on 16 vCPUs, summing to 90 s.", "BoltzTraP2, band interpolation and Boltzmann transport (14 atoms, 9 bands, 439 irreducible k-points): 5 s on 4 vCPUs (AMD EPYC).", "Together these used 26 vCPU-minutes."]}}